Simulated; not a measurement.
{"material": "amorphous Mg₀.₆La₀.₄O₁.₂ on monolayer MoS₂", "family": "amorphous insulators on monolayer channels", "design": {"channel": "MoS2", "host": "Mg", "guest": "La", "share": 0.4, "nitrogen": 0}, "what": "one periodic stack of amorphous Mg₀.₆La₀.₄O₁.₂ and monolayer MoS₂, with two interfaces", "formula": "La22Mg33Mo12H8O70S24", "method": "A stack is periodic, with one perfect trigonal prismatic sheet of 12 formula units between the two faces of a film of the insulator. The film was melted and quenched alone by the learned potential PET-MAD, with every mass set to 25 u, and four hydrogens on each face, which extra anions balance (two H₂O in an oxide). Restraints kept it within 21 Å, the anions apart, and each hydrogen on an anion near its face. That potential, with D3's dispersion, laid the sheet on the film and set the stack's height. Then r²SCAN+rVV10 relaxed its atoms for up to about eight steps at Γ, and r²SCAN at one other k-point lined up the sheet and the film's middle by the potentials at their atoms. The insulator's edges are medians over 6 cells of the glass alone, which PET-MAD quenched and r²SCAN relaxed. They are from PBE0 with 1/ε∞ of exact exchange, in one snapshot of PET-MAD's zero-point and 300 K vibrations. The sheet is cut from the 2H crystal, as r²SCAN+rVV10 relaxes that. Its edges are the free sheet's in HSE06, each moved as spin–orbit coupling moves r²SCAN's. The code is our DFT code, but for the crystal, the spin–orbit shifts and the glass's ε∞, which are VASP's.", "check_against_measurements": {"summary": "This method failed its check, against 20 barriers for holes by photoemission on MoS₂ and WS₂ of one or more layers. A change of insulator was 1.31 eV off (root mean square), where 0.5 was allowed and predicting no change gives 1.28. The values were 1.0 eV off, and the worst, one each of TiO₂ and ZnO, 2.5 eV. Three changes of channel on silica were 0.95 eV off, against 0.57. Six conduction edges by internal photoemission were from 0.4 eV too low to 1.4 eV too high. These figures are from before hydrogen was tethered to the anions in the melt. The channel's gap, which the barrier for electrons subtracts, is unchecked, as are the density, the permittivity and the bonds.", "properties": {}}, "caveats": ["The barriers rest on the dipoles of the film's faces, which the potential and the assumed amount of hydrogen set, and the standard errors leave that out. The potential feels no long-range field, and nothing keeps a film unpolarised. So a stack's barriers are for the film's middle, between faces whose own can differ by 2 eV. An insulator that is grown on a sheet may meet it quite differently, and its screening of the sheet's gap isn't included.", "A stack has a gap if r²SCAN gives it over 0.3 eV at its one k-point. The others are averaged in, and the mean is unsound if they are the majority.", "By our own rule, a cell is partly crystallised if its cations' strongest Bragg peak is over half a perfect crystal's. Glassy ones have 0.15 to 0.4 of it, and some lie between.", "The hybrid's gaps of these glasses can miss those of real films by about 2 eV either way. Silica's is 9.9 eV against a measured 8.9 (Afanas'ev and Stesmans, 2000).", "The quick quench leaves defects in some films, such as molecules of water, or silicon with under four anions."], "this_stack": {"electron_barrier_ev": 3.434, "hole_barrier_ev": -0.129, "r2scan_gap_at_one_k_point_ev": 0.775}, "mean_of_all_stacks": {"electron_barrier_ev": 3.399, "hole_barrier_ev": -0.094, "percent_with_a_gap": 87.5}, "partly_crystallised": false, "strongest_bragg_peak_of_the_cations": 0.169, "closest_pair_across_without_hydrogen": {"atoms": "S–O", "angstrom": 2.87}, "hydrogens_on_no_anion": 0, "oxygens_with_two_or_more_hydrogens": 0, "quench_ps": 15.0, "structure_from_learned_potential": {"lattice_angstrom": [[11.0, 0.0, 0.0], [-5.5, 9.526, 0.0], [0.0, 0.0, 25.95]], "sites_fractional": [["Mo", 0.1552, 0.6456, 0.0476], ["S", 0.8207, 0.3114, 0.9866], ["S", 0.8196, 0.3102, 0.1063], ["Mo", 0.3196, 0.9782, 0.0471], ["S", 0.9903, 0.646, 0.9884], ["S", 0.9857, 0.6429, 0.1069], ["Mo", 0.1527, 0.146, 0.0472], ["S", 0.8205, 0.8139, 0.9887], ["S", 0.8192, 0.8119, 0.1082], ["Mo", 0.3202, 0.4797, 0.0468], ["S", 0.9849, 0.144, 0.9875], ["S", 0.9866, 0.1465, 0.1078], ["Mo", 0.4863, 0.8129, 0.0469], ["S", 0.1537, 0.4789, 0.9873], ["S", 0.1536, 0.4785, 0.1067], ["Mo", 0.4843, 0.3106, 0.0472], ["S", 0.1522, 0.978, 0.9875], ["S", 0.1535, 0.9801, 0.1074], ["Mo", 0.6522, 0.6466, 0.0475], ["S", 0.3198, 0.3125, 0.9868], ["S", 0.3201, 0.314, 0.1065], ["Mo", 0.8193, 0.9794, 0.0481], ["S", 0.4871, 0.6464, 0.9869], ["S", 0.4859, 0.647, 0.1071], ["Mo", 0.6533, 0.1446, 0.0465], ["S", 0.3199, 0.8124, 0.987], ["S", 0.3205, 0.813, 0.1073], ["Mo", 0.82, 0.4769, 0.0467], ["S", 0.4856, 0.1453, 0.9869], ["S", 0.4868, 0.1455, 0.1059], ["Mo", 0.9869, 0.8118, 0.0482], ["S", 0.6498, 0.4766, 0.9888], ["S", 0.6519, 0.4793, 0.1063], ["Mo", 0.9867, 0.3115, 0.047], ["S", 0.6541, 0.9781, 0.9871], ["S", 0.6517, 0.979, 0.1074], ["La", 0.1848, 0.9, 0.693], ["Mg", 0.1324, 0.6776, 0.2372], ["O", 0.8063, 0.1486, 0.8312], ["Mg", 0.6929, 0.3699, 0.5434], ["O", 0.2679, 0.391, 0.7053], ["Mg", 0.8028, 0.1931, 0.3331], ["La", 0.2673, 0.7622, 0.8166], ["La", 0.2383, 0.1898, 0.5489], ["O", 0.024, 0.863, 0.3911], ["O", 0.7022, 0.1206, 0.3988], ["Mg", 0.7611, 0.1956, 0.4713], ["Mg", 0.9207, 0.5272, 0.4766], ["La", 0.4764, 0.1819, 0.631], ["O", 0.7196, 0.0942, 0.2671], ["O", 0.5577, 0.8399, 0.317], ["O", 0.6558, 0.9002, 0.7767], ["Mg", 0.0452, 0.3764, 0.5342], ["O", 0.9413, 0.1706, 0.4547], ["O", 0.4887, 0.3374, 0.5634], ["O", 0.4016, 0.7434, 0.4857], ["O", 0.2814, 0.6768, 0.3785], ["O", 0.0135, 0.6466, 0.2997], ["Mg", 0.9287, 0.5479, 0.8601], ["O", 0.9556, 0.2904, 0.6593], ["O", 0.0005, 0.3491, 0.3399], ["O", 0.6831, 0.1493, 0.7262], ["O", 0.3784, 0.9464, 0.7516], ["O", 0.2955, 0.143, 0.6947], ["Mg", 0.8014, 0.3099, 0.686], ["Mg", 0.3459, 0.1274, 0.2738], ["O", 0.6202, 0.0216, 0.51], ["O", 0.084, 0.5197, 0.8413], ["Mg", 0.736, 0.5014, 0.655], ["O", 0.517, 0.6551, 0.5546], ["O", 0.4642, 0.3001, 0.8002], ["Mg", 0.4581, 0.0582, 0.4953], ["La", 0.5083, 0.8841, 0.4052], ["Mg", 0.5719, 0.6949, 0.7737], ["O", 0.5813, 0.2538, 0.4759], ["Mg", 0.403, 0.3191, 0.7309], ["Mg", 0.6959, 0.2549, 0.2465], ["O", 0.7325, 0.3571, 0.859], ["O", 0.3152, 0.7954, 0.2692], ["Mg", 0.2208, 0.6924, 0.454], ["O", 0.0107, 0.1629, 0.7651], ["Mg", 0.6138, 0.8345, 0.5071], ["O", 0.4908, 0.1241, 0.229], ["O", 0.766, 0.4335, 0.2119], ["Mg", 0.7517, 0.9317, 0.2861], ["La", 0.1139, 0.5421, 0.6595], ["O", 0.3403, 0.0213, 0.556], ["Mg", 0.3368, 0.5498, 0.5151], ["Mg", 0.9575, 0.6553, 0.7484], ["O", 0.3164, 0.3739, 0.4839], ["Mg", 0.7983, 0.8049, 0.6777], ["O", 0.7166, 0.3219, 0.6179], ["O", 0.6921, 0.8474, 0.4347], ["O", 0.3632, 0.7023, 0.6516], ["La", 0.2055, 0.8519, 0.343], ["La", 0.7685, 0.6703, 0.4083], ["O", 0.2105, 0.5093, 0.5762], ["La", 0.0764, 0.1603, 0.6798], ["O", 0.8467, 0.4981, 0.4068], ["Mg", 0.9263, 0.4804, 0.3423], ["La", 0.0098, 0.8163, 0.5685], ["La", 0.528, 0.8832, 0.7021], ["O", 0.7801, 0.7437, 0.3234], ["Mg", 0.8518, 0.7639, 0.8419], ["Mg", 0.1337, 0.8999, 0.454], ["Mg", 0.5204, 0.4104, 0.4841], ["O", 0.5416, 0.4012, 0.6765], ["O", 0.8081, 0.6153, 0.8964], ["Mg", 0.8277, 0.0294, 0.406], ["O", 0.1541, 0.0028, 0.295], ["O", 0.0883, 0.0043, 0.5002], ["O", 0.2382, 0.1766, 0.2204], ["O", 0.8108, 0.9935, 0.6733], ["La", 0.1733, 0.415, 0.7936], ["O", 0.7418, 0.3352, 0.3153], ["Mg", 0.67, 0.9438, 0.8506], ["La", 0.3567, 0.6227, 0.3046], ["O", 0.8366, 0.9222, 0.8631], ["La", 0.1518, 0.3512, 0.4125], ["La", 0.7839, 0.1049, 0.5997], ["O", 0.8745, 0.5019, 0.7008], ["O", 0.5383, 0.9953, 0.6241], ["O", 0.9048, 0.0639, 0.3378], ["O", 0.738, 0.556, 0.5076], ["O", 0.074, 0.7208, 0.4899], ["O", 0.1408, 0.7479, 0.6171], ["O", 0.7858, 0.6752, 0.6194], ["O", 0.0483, 0.78, 0.2075], ["La", 0.355, 0.8089, 0.5751], ["La", 0.079, 0.2474, 0.2772], ["O", 0.1617, 0.5019, 0.235], ["Mg", 0.9696, 0.1034, 0.8391], ["O", 0.013, 0.1922, 0.5608], ["O", 0.9032, 0.9287, 0.2459], ["Mg", 0.699, 0.6733, 0.5549], ["La", 0.5624, 0.4503, 0.8639], ["La", 0.591, 0.2835, 0.384], ["O", 0.962, 0.8204, 0.7143], ["O", 0.1494, 0.6803, 0.7333], ["O", 0.3245, 0.9322, 0.4369], ["La", 0.552, 0.1336, 0.7994], ["O", 0.4335, 0.0665, 0.3285], ["O", 0.1278, 0.4902, 0.4694], ["Mg", 0.9369, 0.0431, 0.5078], ["O", 0.5975, 0.7001, 0.6985], ["O", 0.5574, 0.4625, 0.4088], ["O", 0.9961, 0.7181, 0.8191], ["O", 0.6665, 0.621, 0.8127], ["O", 0.4891, 0.9488, 0.8534], ["La", 0.8418, 0.6694, 0.2486], ["Mg", 0.0847, 0.968, 0.2204], ["O", 0.3775, 0.6283, 0.7969], ["O", 0.859, 0.3559, 0.5197], ["O", 0.1076, 0.0122, 0.6163], ["Mg", 0.5049, 0.9728, 0.2768], ["Mg", 0.9683, 0.9257, 0.3275], ["O", 0.1483, 0.2601, 0.8635], ["La", 0.4473, 0.5414, 0.6404], ["Mg", 0.809, 0.0775, 0.7493], ["O", 0.2612, 0.3742, 0.3253], ["O", 0.7935, 0.8819, 0.5437], ["H", 0.1828, 0.4939, 0.1993], ["H", 0.2796, 0.228, 0.189], ["H", 0.4755, 0.1173, 0.1922], ["H", 0.7639, 0.432, 0.175], ["H", 0.7326, 0.3194, 0.8926], ["H", 0.8298, 0.6566, 0.9301], ["H", 0.8263, 0.2398, 0.8431], ["H", 0.1559, 0.2864, 0.8991]]}, "structure_after_r2scan": {"lattice_angstrom": [[11.0, 0.0, 0.0], [-5.5, 9.526, 0.0], [0.0, 0.0, 25.95]], "sites_fractional": [["Mo", 0.1468, 0.6219, 0.0406], ["S", 0.8133, 0.2889, 0.98], ["S", 0.8123, 0.2875, 0.1001], ["Mo", 0.3116, 0.9547, 0.0397], ["S", 0.9814, 0.6218, 0.9809], ["S", 0.9797, 0.6217, 0.1009], ["Mo", 0.1452, 0.1215, 0.0396], ["S", 0.8129, 0.7928, 0.9824], ["S", 0.8128, 0.7886, 0.1018], ["Mo", 0.313, 0.456, 0.0397], ["S", 0.9776, 0.121, 0.9799], ["S", 0.9809, 0.1232, 0.1011], ["Mo", 0.4794, 0.7894, 0.0396], ["S", 0.146, 0.4554, 0.9798], ["S", 0.147, 0.455, 0.1004], ["Mo", 0.4785, 0.2874, 0.0402], ["S", 0.144, 0.9539, 0.9795], ["S", 0.146, 0.9561, 0.1004], ["Mo", 0.6459, 0.6226, 0.0407], ["S", 0.313, 0.2886, 0.9794], ["S", 0.3125, 0.2891, 0.0993], ["Mo", 0.8126, 0.957, 0.0415], ["S", 0.4805, 0.6225, 0.9793], ["S", 0.4786, 0.6228, 0.1002], ["Mo", 0.6453, 0.1213, 0.0397], ["S", 0.312, 0.7881, 0.9793], ["S", 0.3133, 0.7895, 0.1004], ["Mo", 0.8127, 0.4553, 0.0403], ["S", 0.4787, 0.1212, 0.9791], ["S", 0.4784, 0.1206, 0.0997], ["Mo", 0.9794, 0.7886, 0.0411], ["S", 0.6444, 0.4541, 0.9808], ["S", 0.6443, 0.4546, 0.1002], ["Mo", 0.9801, 0.2885, 0.0403], ["S", 0.6472, 0.9559, 0.9796], ["S", 0.6441, 0.9554, 0.1007], ["La", 0.1853, 0.9043, 0.6989], ["Mg", 0.1352, 0.6972, 0.2381], ["O", 0.8061, 0.1474, 0.8383], ["Mg", 0.7, 0.3775, 0.5476], ["O", 0.2668, 0.3966, 0.706], ["Mg", 0.8043, 0.2093, 0.3336], ["La", 0.2745, 0.7582, 0.824], ["La", 0.2336, 0.1899, 0.5527], ["O", 0.032, 0.883, 0.3951], ["O", 0.7048, 0.1342, 0.3994], ["Mg", 0.7612, 0.2058, 0.4734], ["Mg", 0.9133, 0.539, 0.4811], ["La", 0.4785, 0.1872, 0.6329], ["O", 0.7187, 0.1113, 0.267], ["O", 0.5575, 0.8557, 0.3192], ["O", 0.6509, 0.8993, 0.7809], ["Mg", 0.0478, 0.3753, 0.535], ["O", 0.9428, 0.1733, 0.456], ["O", 0.4924, 0.344, 0.5662], ["O", 0.3997, 0.7473, 0.4875], ["O", 0.2791, 0.6986, 0.3799], ["O", 0.0189, 0.6639, 0.3009], ["Mg", 0.9327, 0.5508, 0.864], ["O", 0.9568, 0.2898, 0.662], ["O", 0.0049, 0.3631, 0.3402], ["O", 0.6823, 0.1515, 0.7308], ["O", 0.3755, 0.94, 0.7582], ["O", 0.2977, 0.1437, 0.6984], ["Mg", 0.8033, 0.3097, 0.6888], ["Mg", 0.3391, 0.1416, 0.2726], ["O", 0.6167, 0.0257, 0.5094], ["O", 0.0917, 0.5228, 0.8532], ["Mg", 0.7399, 0.5058, 0.6594], ["O", 0.5201, 0.6388, 0.5478], ["O", 0.4649, 0.2984, 0.8003], ["Mg", 0.4626, 0.0756, 0.4976], ["La", 0.509, 0.8975, 0.41], ["Mg", 0.5746, 0.696, 0.7739], ["O", 0.5952, 0.2695, 0.479], ["Mg", 0.4025, 0.3239, 0.732], ["Mg", 0.6952, 0.2727, 0.2479], ["O", 0.7356, 0.3647, 0.8585], ["O", 0.3169, 0.8174, 0.2695], ["Mg", 0.2166, 0.6817, 0.4545], ["O", 0.0099, 0.1647, 0.7687], ["Mg", 0.6106, 0.834, 0.5083], ["O", 0.4911, 0.1481, 0.2282], ["O", 0.7766, 0.4451, 0.2086], ["Mg", 0.7482, 0.9472, 0.2849], ["La", 0.1222, 0.5396, 0.6606], ["O", 0.3385, 0.0278, 0.5575], ["Mg", 0.3339, 0.5449, 0.514], ["Mg", 0.969, 0.6485, 0.7528], ["O", 0.3115, 0.36, 0.485], ["Mg", 0.8007, 0.8057, 0.6828], ["O", 0.7186, 0.3244, 0.621], ["O", 0.6978, 0.8589, 0.4372], ["O", 0.3696, 0.7065, 0.6494], ["La", 0.2119, 0.8756, 0.3466], ["La", 0.7724, 0.6832, 0.4135], ["O", 0.2154, 0.4986, 0.5782], ["La", 0.0748, 0.1617, 0.6825], ["O", 0.8514, 0.5115, 0.4096], ["Mg", 0.9329, 0.4974, 0.3448], ["La", 0.0129, 0.8147, 0.5728], ["La", 0.5268, 0.8836, 0.7028], ["O", 0.7853, 0.7457, 0.3279], ["Mg", 0.8668, 0.7716, 0.8348], ["Mg", 0.1412, 0.908, 0.4585], ["Mg", 0.5209, 0.4196, 0.4904], ["O", 0.543, 0.4065, 0.6785], ["O", 0.8079, 0.6203, 0.895], ["Mg", 0.8258, 0.0394, 0.406], ["O", 0.1458, 0.0145, 0.2944], ["O", 0.08, 0.9972, 0.5062], ["O", 0.2242, 0.1768, 0.2161], ["O", 0.8106, 0.994, 0.6783], ["La", 0.1679, 0.4225, 0.7921], ["O", 0.7455, 0.3559, 0.3161], ["Mg", 0.6724, 0.9422, 0.8543], ["La", 0.3526, 0.6412, 0.307], ["O", 0.8439, 0.9208, 0.8653], ["La", 0.154, 0.3396, 0.4148], ["La", 0.7847, 0.102, 0.6017], ["O", 0.8794, 0.5024, 0.7036], ["O", 0.5378, 0.0001, 0.6259], ["O", 0.9026, 0.0735, 0.337], ["O", 0.7612, 0.5726, 0.5137], ["O", 0.0864, 0.725, 0.4922], ["O", 0.1459, 0.7526, 0.623], ["O", 0.7886, 0.6802, 0.6237], ["O", 0.0426, 0.7861, 0.2036], ["La", 0.3555, 0.8187, 0.5748], ["La", 0.0816, 0.2651, 0.2785], ["O", 0.1633, 0.5204, 0.234], ["Mg", 0.9731, 0.1099, 0.8429], ["O", 0.0098, 0.1901, 0.5623], ["O", 0.8825, 0.9175, 0.2439], ["Mg", 0.7081, 0.6839, 0.558], ["La", 0.5599, 0.4662, 0.8566], ["La", 0.5938, 0.2983, 0.387], ["O", 0.9618, 0.8161, 0.7229], ["O", 0.1579, 0.6521, 0.7425], ["O", 0.3371, 0.9634, 0.4375], ["La", 0.5512, 0.1311, 0.8033], ["O", 0.4334, 0.0907, 0.3276], ["O", 0.1466, 0.4861, 0.4707], ["Mg", 0.9306, 0.0401, 0.509], ["O", 0.5955, 0.7039, 0.6992], ["O", 0.563, 0.4774, 0.416], ["O", 0.016, 0.7235, 0.8228], ["O", 0.6873, 0.6277, 0.8044], ["O", 0.4913, 0.9456, 0.8624], ["La", 0.8391, 0.6715, 0.2533], ["Mg", 0.0708, 0.9701, 0.2221], ["O", 0.3898, 0.6066, 0.809], ["O", 0.8671, 0.366, 0.5215], ["O", 0.1034, 0.0077, 0.6227], ["Mg", 0.5047, 0.9913, 0.2794], ["Mg", 0.9647, 0.9327, 0.3309], ["O", 0.1501, 0.2706, 0.8661], ["La", 0.4515, 0.5433, 0.6384], ["Mg", 0.8074, 0.0753, 0.7522], ["O", 0.2691, 0.3858, 0.323], ["O", 0.7839, 0.8908, 0.5496], ["H", 0.1876, 0.512, 0.199], ["H", 0.2671, 0.2261, 0.1847], ["H", 0.4768, 0.1377, 0.1915], ["H", 0.8059, 0.4533, 0.1734], ["H", 0.7284, 0.3243, 0.8922], ["H", 0.8341, 0.6915, 0.9209], ["H", 0.826, 0.2408, 0.8474], ["H", 0.1499, 0.3223, 0.896]]}, "definitions": "The barrier for holes is the channel's valence edge less the insulator's, and that for electrons is the insulator's conduction edge less the channel's. By our own rule, the glass's valence edge passes over one filled level for every 20 anions, which in oxides usually puts it 0.2 to 0.7 eV under the highest, and with nitrogen can put it further. Its conduction edge passes over up to as many empty levels that are spread over fewer than ten atoms.", "run_times": ["r²SCAN and HSE06 on the channel in our DFT code, 2 runs (3 to 12 atoms): 8 to 30 s each on 16 vCPUs (AMD EPYC, Intel Xeon).", "melt, quench and vibrations of the glass with PET-MAD, 6 runs (110 atoms): 2,169 to 2,348 s each on 4 vCPUs (AMD EPYC).", "r²SCAN relaxation of the glass in our DFT code, 6 runs (110 atoms): 108 to 551 s each on 16 vCPUs (AMD EPYC).", "levels of the glass in our DFT code, once with HSE06 and twice with dielectric-dependent PBE0, 6 runs (110 atoms): 311 to 497 s each on 16 vCPUs (AMD EPYC).", "melt and quench of the film with PET-MAD, 16 runs (133 atoms): 768 to 2,721 s each on 4 vCPUs (AMD EPYC, Intel Xeon).", "relaxation of the sheet on the film with PET-MAD and D3, 16 runs (169 atoms): 259 to 857 s each on 4 vCPUs (AMD EPYC, Intel Xeon).", "r²SCAN+rVV10 relaxation of the stack in our DFT code, 16 runs (169 atoms): 80 to 221 s each on 16 vCPUs (AMD EPYC, Intel Xeon)."]}